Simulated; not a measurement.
{"formula": "YNi4Sn6", "space_group": "I-42m", "property": "relaxed structure and formation energy", "method": {"name": "r²SCAN", "program": "dft", "known_error": "On alloys and other crystals with few anions or none in our tests, it missed measured formation enthalpies by 0.05 eV per atom and volumes by 1.5% on average. Its competing phases and elements may have used any of our builds. Put on one zero, their energies agreed within 0.13 meV per atom in nine of ten, but about one magnetic run in fifty ended in another state."}, "notes": ["A learned potential took the relaxation's first steps, and DFT finished it. No distortion of lower symmetry was looked for, except any that an order of spins or orbitals brings, so the crystal may be unstable against one.", "The values with spin–orbit coupling rest on a further run, with no atom moved. All the others leave it out.", "The hull is built from a list of measured and predicted phases of these elements, in the same method. Most of those were relaxed by a learned potential and then loosely by DFT, which in a few left the potential's cell as it was.", "In our tests the cohesive energies of 22 transition metals missed by 0.4 eV per atom on average, and a compound carries its elements' errors in proportion.", "The states at the Fermi level are averaged over about 0.1 eV.", "A label such as Sn1 counts that element's sites, in the structure's order.", "The formation energy is relative to hcp Y (ferromagnetic in r²SCAN, unlike the real metal; the moments lower that metal by about 40 meV per Y atom), ferromagnetic fcc Ni and grey Sn.", "Our list of phases has no other structure of this formula, so none was compared.", "r²SCAN puts grey tin, the reference for Sn, about 0.1 eV per atom too far below white tin, the metal (against the real difference in Mehl et al., arXiv:2010.07168). So a metal's formation energy can be about 0.1 eV too high for each Sn atom, as our fit to measured intermetallics also finds, with a wide scatter. That changes its energy above the hull only where elemental Sn is a competing phase."], "structure": {"cell": {"a": 6.764, "c": 9.324}, "sites": [["Y", "2a", 0, 0, 0], ["Ni", "8i", 0.1766, 0.1766, 0.4284], ["Sn", "4c", 0, 0.5, 0], ["Sn", "8i", 0.1729, 0.1729, 0.7073]], "relaxed_in": "r²SCAN", "before_relaxation": {"source": "a guess, made by putting other elements into a structure that a learned potential had relaxed, and scaling its cell", "space_group": "I-42m", "cell": {"a": 6.82, "c": 9.503}, "sites": [["Y", "2a", 0, 0, 0], ["Ni", "8i", 0.1782, 0.1782, 0.4277], ["Sn", "4c", 0, 0.5, 0], ["Sn", "8i", 0.1702, 0.1702, 0.7067]]}}, "values": {"formation_energy_eV_per_atom": -0.244, "energy_above_hull_meV_per_atom": 89, "cohesive_energy_eV_per_atom": 4.09, "band_gap_eV": 0.0, "states_at_fermi_level_per_eV_per_atom": 0.46, "unenhanced_sommerfeld_coefficient_mJ_per_K2_per_mol_of_atoms": 1.09, "density_g_per_cm3": 8.06, "volume_Å3_per_atom": 19.39, "magnetic_order": "none", "formation_energy_with_spin_orbit_eV_per_atom": -0.242, "band_gap_with_spin_orbit_eV": 0.0, "states_at_fermi_level_with_spin_orbit_per_eV_per_atom": 0.46, "dimensions_of_bonding": 3, "is_polar": false, "nearest_neighbours_Å": {"Ni–Sn": 2.51, "Y–Ni": 3.16}, "neighbours": {"Y": "4 Ni at 3.16 Å and 12 Sn (4 at 3.19, 4 at 3.38 and 4 at 3.68 Å)", "Ni": "6 Sn at 2.51 to 2.68 Å, 2 Ni at 2.74 Å and 1 Y at 3.16 Å", "Sn1": "4 Ni at 2.58 Å, 4 Sn at 3.16 Å and 2 Y at 3.38 Å", "Sn2": "4 Ni (1 at 2.51, 1 at 2.60 and 2 at 2.68 Å), 3 Sn (2 at 3.16 and 1 at 3.31 Å) and 2 Y at 3.19 and 3.68 Å [6 more Sn at 3.63 to 3.70 Å]"}, "lowest_mixture_of_other_formulas": [{"formula": "NiSn", "space_group": "P6_3/mmc", "share_of_atoms": 0.606, "formation_energy_eV_per_atom": -0.21}, {"formula": "Y2NiSn6", "space_group": "Cmmm", "share_of_atoms": 0.273, "formation_energy_eV_per_atom": -0.489, "structure_is_by_analogy": true}, {"formula": "YNiSn2", "space_group": "Pnma", "share_of_atoms": 0.121, "formation_energy_eV_per_atom": -0.6, "structure_is_from": "the Materials Project"}], "energy_above_that_mixture_meV_per_atom": 89}, "notes_on_the_results": {"notes": ["No lower state came from starting with parallel or opposed spins."]}, "run_times": {"relaxation_and_ground_state": ["The learned potential PET-OMat, first guess at the structure, which DFT may not use (11 atoms): 10 s on 4 vCPUs (AMD EPYC).", "r²SCAN single point, 7 runs (11 atoms): from 11 s (144 k-points, light settings) to 30 s (144 k-points, spin-polarised, light settings) on 4 vCPUs (AMD EPYC), summing to 2.3 min.", "r²SCAN single point, 4 runs (spin-polarised, light settings): from 12 s (11 atoms, 144 k-points) to 28 s (22 atoms, 72 k-points) on 16 vCPUs, summing to 76 s.", "r²SCAN relaxation (11 atoms, 192 k-points, 6 steps): 17 s on 16 vCPUs (Intel Xeon).", "r²SCAN single point with band energies (11 atoms, 192 k-points, bands at 106 k-points): 12 s on 16 vCPUs (AMD EPYC).", "r²SCAN single point with density of states (11 atoms, 5×5×5 k-mesh, 10×10×10 k-mesh for the density of states): 11 s on 16 vCPUs (AMD EPYC).", "r²SCAN+SOC single point with density of states (11 atoms, 5×5×5 k-mesh, 10×10×10 k-mesh for the density of states): 42 s on 16 vCPUs (AMD EPYC).", "Together these used 52 vCPU-minutes."]}}